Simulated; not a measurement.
{"formula": "Mg11In9Ga4", "space_group": "Cmmm", "property": "electric field gradients and quadrupole couplings", "method": {"name": "r²SCAN", "program": "dft", "known_error": "In our tests on 74 crystals, 83 quadrupole couplings of various elements lay typically 10% from the measured ones, and within 25% four times in five, though small ones can be far off."}, "notes": ["The gradients are for atoms at rest. Vzz is the tensor's principal value of largest size. A coupling is the size of eQVzz/h, for the isotope's tabulated quadrupole moment Q (Stone, IAEA, INDC(NDS)-0833, 2021). A site's number counts its element's sites in the structure's order.", "Spin–orbit coupling is left out, which can move the gradients at and beside In. In our tests it moved some heavy elements' by next to nothing, and Bi's in Bi₂Se₃ by over half."], "caution": "Some of these results are doubtful; see the notes after them.", "values": {"sites": {"Mg1": {"Vzz_1e21_V_per_m2": -0.33, "asymmetry": 0.35, "isotope": "25Mg", "quadrupole_coupling_size_MHz": 1.58, "highest_NQR_line_MHz": 0.462}, "Mg2": {"Vzz_1e21_V_per_m2": 1.17, "asymmetry": 0.06, "isotope": "25Mg", "quadrupole_coupling_size_MHz": 5.64, "highest_NQR_line_MHz": 1.69}, "Mg3": {"Vzz_1e21_V_per_m2": -0.28, "asymmetry": 0.84, "isotope": "25Mg", "quadrupole_coupling_size_MHz": 1.35, "highest_NQR_line_MHz": 0.366}, "Mg4": {"Vzz_1e21_V_per_m2": 0.88, "asymmetry": 0.02, "isotope": "25Mg", "quadrupole_coupling_size_MHz": 4.22, "highest_NQR_line_MHz": 1.27}, "Mg5": {"Vzz_1e21_V_per_m2": 0.58, "asymmetry": 0.22, "isotope": "25Mg", "quadrupole_coupling_size_MHz": 2.79, "highest_NQR_line_MHz": 0.83}, "In1": {"Vzz_1e21_V_per_m2": 4.38, "asymmetry": 0.99, "isotope": "115In", "quadrupole_coupling_size_MHz": 81.8, "highest_NQR_line_MHz": 12.5}, "In2": {"Vzz_1e21_V_per_m2": -2.93, "asymmetry": 0.71, "isotope": "115In", "quadrupole_coupling_size_MHz": 54.7, "highest_NQR_line_MHz": 8.74}, "In3": {"Vzz_1e21_V_per_m2": -2.27, "asymmetry": 0.15, "isotope": "115In", "quadrupole_coupling_size_MHz": 42.3, "highest_NQR_line_MHz": 7.04}, "Ga": {"Vzz_1e21_V_per_m2": 1.96, "asymmetry": 0.49, "Vzz_axis": "along c", "isotope": "69Ga", "quadrupole_coupling_size_MHz": 8.11, "highest_NQR_line_MHz": 4.22}}}, "structure": {"cell": {"a": 14.687, "b": 21.783, "c": 3.253}, "sites": [["Mg", "2a", 0, 0, 0], ["Mg", "4g", 0.3005, 0, 0], ["Mg", "4i", 0, 0.1559, 0], ["Mg", "4i", 0, 0.373, 0], ["Mg", "8p", 0.2304, 0.1785, 0], ["In", "2c", 0.5, 0, 0.5], ["In", "8q", 0.1043, 0.2632, 0.5], ["In", "8q", 0.1401, 0.0743, 0.5], ["Ga", "8q", 0.1559, 0.3975, 0.5]], "relaxed_in": "r²SCAN", "starting_structure": "a calculated one from the Alexandria database"}, "ground_state": {"method": "r²SCAN", "program": "dft", "energy_above_hull_meV_per_atom": 38, "magnetic_order": "none"}, "notes_on_the_results": {"notes": ["At Ga, a coarser mesh of k-points changes the gradient by 15%.", "By Löwdin's projections, Ga's p orbital along the axis of Vzz holds 0.87 electrons, and the two across it 0.94 each on average. These counts move charge from anions to cations, so they compare only between sites with like neighbours, and to about 0.03 electron. In our tests an imbalance of under 0.2 electron followed the gradient poorly.", "At Mg1, Mg2, Mg3, Mg4, Mg5, In1, In2 and In3, a coarser mesh of k-points may change the gradient by up to a quarter, or by 0.04 × 10²¹ V/m² where it is small.", "Where the asymmetry is near 1, Vzz's sign and axis say little.", "The remaining notes are on the crystal's structure and ground state.", "Started from a learned potential's guess instead, DFT relaxes the crystal into another form, with space group Cmmm and 21.66 Å³ per atom, which is 8 meV per atom lower, and which the energy above the hull doesn't count."]}, "run_times": {"this_property": ["r²SCAN single point with electric field gradients, 2 runs (24 atoms): 17 s (192 k-points) and 46 s (360 k-points) on 16 vCPUs (Intel Xeon).", "r²SCAN single point (24 atoms, 192 k-points): 35 s on 16 vCPUs (Intel Xeon).", "Together these used 26 vCPU-minutes."]}}